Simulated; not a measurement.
{"formula": "TaCu2Zn", "space_group": "P4/mmm", "property": "optical response and colour of a metal", "method": {"name": "r²SCAN", "program": "dft", "known_error": "In our tests on 21 metals, its reflectance near 633 nm missed the measured one by 4 percentage points in the median, but by 19 to 28 in copper, TiN and AuAl₂, and in an earlier test by 38 in VN."}, "notes": ["The spectrum is that of independent particles, without local fields or spin–orbit coupling. The free electrons' damping isn't calculated, but taken as 0.1 eV. The transitions between bands are smeared by 0.1 eV, and their lifetimes, which would smooth peaks and dips, are left out.", "A reflectance is a flat surface's at normal incidence, and the colour is that of its mirror reflection in daylight. They and ε are means over polarisations. The film is free-standing and has that mean ε, and the sunlight is AM1.5G. The sphere is far smaller than the wavelength, and a value for a range is a mean over photon energy. The dip is the lowest clear local minimum from 390 to 750 nm, and its place is only rough.", "r²SCAN puts the filled d bands of Cu too high, so any transitions from them begin too low, in a true metal by some tenths of an eV.", "The lowest plasmon is taken as the first energy at which ε₁ rises through zero with an ε₂ under 2, or under 5 if that zero is sharp. The strongest peak of energy loss can lie far higher. Over 8 eV ε₁ often grazes zero, so the plasmon can be many eV wide, and another zero could have counted. Its energy hasn't been tested against measurement."], "values": {"unscreened_plasma_energy_of_free_electrons_eV": 7.08, "least_unscreened_plasma_energy_over_polarisations_eV": 5.93, "polarisation_of_plasmon_and_onset": "across c", "lowest_plasmon_eV": 16.4, "interband_onset_eV": null, "reflectance_percent": {"450 nm": 36, "550 nm": 41, "633 nm": 58, "650 nm": 62}, "permittivity_at_633_nm": {"ε1": -6.3, "ε2": 7.1}, "dip_in_reflectance": {"wavelength_nm": 490, "reflectance_percent": 34}, "interband_ε2": {"0.5 eV": 53, "0.75 eV": 44, "1 eV": 25, "1.25 eV": 13, "1.5 eV": 8.6, "2 eV": 6.4, "3 eV": 16, "5 eV": 8.6}, "plasmonic_quality_−ε1/ε2_at_633_nm": 0.89, "colour_CIELAB": {"L*": 72, "a*": 12, "b*": 8, "C*": 15}, "sunlight_absorbed_by_an_opaque_piece_percent": 33, "daylight_through_a_10_nm_film_percent": 50, "width_of_hyperbolic_range_eV": 0.0, "absorption_of_a_small_sphere_in_water_um2_per_um3": {"400 to 700 nm": 21, "700 to 1350 nm": 4.2}, "mean_interband_ε2_from_800_to_2500_nm": 27}, "structure": {"cell": {"a": 2.804, "c": 6.927}, "sites": [["Ta", "1a", 0, 0, 0], ["Cu", "2h", 0.5, 0.5, 0.2721], ["Zn", "1b", 0, 0, 0.5]], "relaxed_in": "r²SCAN", "starting_structure": "a calculated one from the Alexandria database"}, "ground_state": {"method": "r²SCAN", "program": "dft", "energy_above_hull_meV_per_atom": 74, "magnetic_order": "none"}, "notes_on_the_results": {"notes": ["The free electrons' plasma energy is 7.08 eV (7.6 across c and 5.9 along c). The plasmon is given for light polarised across c, where the crystal conducts best. That polarisation's ε₁ first rises through zero at 2.44 eV, but with an ε₂ of 7.2 that is too damped to count as a plasmon. The lowest zero that is sharp, or has little loss, is the plasmon at 16.40 eV.", "Up to 8 eV, the mean ε₂ of the transitions between bands has a local peak of 17 at 3.1 eV. For light polarised across c, the ε₂ of the transitions between bands is already over 1 at 0.3 eV, the lowest energy that is looked at, so no onset is given. A clear window, in which it stays under 1 just above the plasmon, is looked for only where the plasmon lies under 5 eV.", "At 633 nm, by axis, ε is −8.7 + 7.9i across c and −1.4 + 5.4i along c. Depending on the polarisation, it reflects 68% across c and 39% along c, a contrast of 28 points by the unrounded values.", "Between 0.5 and 5 eV, a small sphere of it in water absorbs with its most prominent peak at 2.24 eV, where its cross-section for each volume is 28 μm² per μm³ and ε is −3.4 + 7.0i for the polarisation that absorbs most. By 5 eV that cross-section has risen further, to 61. The sphere's plasmon needs ε₁ near −3.5 and a small ε₂.", "From 2.04 eV to 2.43 eV, ε₁ is negative for one polarisation and positive for another, and that is the widest of several such stretches. But to count as hyperbolic it has to be larger in size than ε₂ in both, and no such range is 0.05 eV wide. Within that stretch it comes nearest at 2.21 eV, where ε is −4.0 + 7.1i across c and 3.2 + 5.5i along c."]}, "run_times": {"this_property": ["r²SCAN single point with independent-particle optics (4 atoms, 1,024 k-points, 56 bands, k·p interpolation between the k-points): 38 s on 4 vCPUs (AMD EPYC)."]}}